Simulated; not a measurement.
{"formula": "Eu3Au", "space_group": "Pnma", "property": "Bader charges", "method": {"name": "r²SCAN, with Bader's analysis of the density", "program": "our DFT code", "known_error": "In our tests on over 100 crystals, our DFT code's and VASP's mean charges of an element differed by 0.01 e in the median, and by about 0.3 e at most, in perchlorates, where our DFT code's match a calculation with all the electrons."}, "notes": ["A Bader charge is not an oxidation state: in a salt it's usually smaller, and in an alloy it also counts how the atoms share the space.", "Our own script averages the atoms' charges, and gives any maximum of the density on a bond between two like atoms of a non-metal or metalloid to those atoms.", "Electrons between the atoms, as in an electride, count as an atom's unless the density has a maximum there.", "The values leave out spin–orbit coupling.", "The remaining notes are on the crystal's structure and ground state.", "r²SCAN puts Eu's filled 4f levels too high, which narrows the gap of a compound of divalent Eu or closes it, and its volume can be 5% too small.", "r²SCAN can choose the wrong magnetic order in a metal."], "structure": {"cell": {"a": 7.786, "b": 10.22, "c": 6.909}, "sites": [["Eu", "4c", 0.0261, 0.25, 0.1402], ["Eu", "8d", 0.1755, 0.06, 0.6662], ["Au", "4c", 0.3796, 0.25, 0.9391]], "relaxed_in": "r²SCAN", "starting_structure": "a calculated one from the Materials Project"}, "values": {"mean_charges_e": {"Eu": 0.68, "Au": -2.03}, "mean_basin_volumes_Å3": {"Eu": 31.9, "Au": 41.6}}, "ground_state": {"method": "r²SCAN", "program": "our DFT code", "energy_above_hull_meV_per_atom": 0, "magnetic_order": "ferromagnetic"}, "run_times": {"this_property": ["Our DFT code, r²SCAN single point with Bader charges (16 atoms, 180 k-points, spin-polarised): 2.5 min on 16 vCPUs (AMD EPYC)."]}}